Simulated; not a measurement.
{"material": "La₀.₅Bi₀.₅GaO₃/PbTiO₃ on La₀.₅Bi₀.₅GaO₃(001)", "family": "junctions of perovskite oxides", "design": {"substrate": "La0.5Bi0.5GaO3", "face": "001", "first": "La0.5Bi0.5GaO3", "second": "PbTiO3"}, "junction": "La₀.₅Bi₀.₅GaO₃/PbTiO₃ on La₀.₅Bi₀.₅GaO₃(001)", "structure": "perovskite", "substrate": "La₀.₅Bi₀.₅GaO₃", "face": "(001)", "method": {"program": "dft", "version": "0.2.0 for most permittivities and relaxations of superlattices", "settings": "PAW at 520 eV. Each layer is relaxed in r²SCAN as a strained bulk crystal. Its band edges are those of a dielectric-dependent hybrid, which is PBE0 with its share of exact exchange set once to the inverse of the layer's electronic permittivity in r²SCAN. r²SCAN adds the shifts from a finer k-mesh and from spin–orbit coupling. The potentials at the atoms of an r²SCAN superlattice line up the two layers, whose middles are held while the interfaces relax, and the barriers are the mean of its two interfaces'."}, "check_against_measurements": {"summary": "The barrier for holes was compared with five measured junctions (Schafranek et al., 2011; Treske et al., 2015; Baniecki et al., 2017; Kim et al., 2019; Hoffmann et al., 2026), which are too few for a verdict. Two of the five are photoemission values that their authors think 0.3 and 0.4 eV too small, and two more junctions were left out since laboratories disagree. Its mean error was 0.58 eV in a value, more than the measured values' mean size of 0.34 eV, and 0.43 eV in a change between two junctions, which beats predicting no change (0.73 eV) only through one of the five. Two barriers calculated as 1.1 eV were measured as 0.16 and 0.30 eV, and one calculated as −0.54 eV as 0.15 eV. HSE06, which hadn't been chosen beforehand, did better on the same five, with 0.37 eV in a value and 0.16 eV in a change. The barrier for electrons did worse than predicting no change, with a mean error of 1.2 eV on six junctions, whose values were derived from valence offsets and gaps, or from tunnelling fits that their authors call underestimates (Kim et al., 2017 and 2019; Cho et al., 2021). Alloys and the gaps are unchecked.", "properties": {"barrier for holes": {"bar": "missed, with too few cases, an error in a change of 0.43 eV, against a bar of 0.35 and 0.73 for predicting no change, and an error in a value of 0.58 eV, against a bar of 0.17", "least_change_taken_as_resolved": "0.75 eV"}}, "failed": {"barrier for electrons": "an error in a change of 0.83 eV, against a bar of 0.13 and 0.27 for predicting no change"}}, "warnings": "An alloy is one small ordered cell, the interfaces are undoped, and the atoms don't vibrate. Whether a layer could be grown, or would relax its strain, separate or take another structure, is untested. Each bulk layer keeps a centre of inversion, so a ferroelectric is calculated unpolarised. The superlattice's free planes can polarise. In five junctions with a titanate, barring their moves in the plane changed the r²SCAN line-up by up to 0.05 eV. Relaxed in the DFT code's r²SCAN, eleven alloys' lattice constants lay from 0.1% below to 0.8% above the interpolated ones, so an alloy's strains can be out by that much. Two B cations in equal amounts are in rock-salt order, whose gap may be far from a random alloy's. The layers share an AO plane at one interface and a BO₂ plane at the other, and the barriers are the mean of the two. Those planes leave no charge even where the cations' valences differ, so any electron gas is left out.", "definitions": "The barrier for electrons is the second layer's conduction edge less the first's, and that for holes is the first's valence edge less the second's. Of the four methods, the last is the result, and the only one that the check against measurements speaks of. The substrate only sets the lattice in the plane. Strain is positive under tension, against a lattice that in an alloy is interpolated linearly between calculated ones.", "barriers_from_the_first_layer_into_the_second_eV": {"r²SCAN": {"electrons": -1.872, "holes": -0.214}, "HSE06": {"electrons": -1.65, "holes": -0.385}, "dielectric-dependent hybrid": {"electrons": -1.877, "holes": -0.573}, "that hybrid with spin–orbit coupling": {"electrons": -1.146, "holes": -0.573}}, "calculated_alignment": "straddling (type I)", "layers": [{"material": "La₀.₅Bi₀.₅GaO₃", "is_an_ordered_model_of_an_alloy": true, "strains_along_the_cell_vectors_in_the_plane_percent": [0.0, 0.0], "principal_strains_in_the_plane_percent": [0.0, 0.0], "strain_along_the_growth_percent": 0.23, "mean_bonds_A": {"Ga–O": 1.99}, "mean_B_O_B_angles_degrees": {"in the plane": 155.5, "across the plane": 155.4}, "electronic_permittivity_r2scan": 5.34, "share_of_exact_exchange": 0.187, "orbitals_of_the_edges_r2scan": {"valence": {"O 2p": 0.841, "La 4f": 0.006, "Bi 6s": 0.134}, "conduction": {"O 2s": 0.064, "O 2p": 0.128, "Ga 4p": 0.022, "La 5d": 0.074, "La 4f": 0.077, "Bi 6p": 0.629}}, "gap_eV": {"r²SCAN": 3.845, "HSE06": 4.605, "dielectric-dependent hybrid": 4.843, "that hybrid with spin–orbit coupling": 4.082}, "structure_before_relaxing_A": {"symbols": ["O", "O", "O", "O", "O", "O", "O", "O", "O", "O", "O", "O", "Ga", "Ga", "Ga", "Ga", "La", "Bi", "La", "Bi"], "cell": [[5.497, 0.0, 0.0], [0.0, 5.497, 0.0], [0.0, 0.0, 7.774]], "positions": [[1.236825, 1.511675, -0.194348], [3.985325, 1.236825, 0.194348], [1.511675, 4.260175, -0.194348], [4.260175, 3.985325, 0.194348], [0.274852, 0.0, 1.9435], [2.473648, 2.7485, 1.9435], [1.236825, 1.511675, 4.081348], [3.985325, 1.236825, 3.692652], [1.511675, 4.260175, 4.081348], [4.260175, 3.985325, 3.692652], [-0.274852, 0.0, 5.8305], [3.023352, 2.7485, 5.8305], [0.0, 0.0, 0.0], [2.7485, 2.7485, 0.0], [0.0, 0.0, 3.887], [2.7485, 2.7485, 3.887], [2.7485, 0.0, 1.9435], [0.0, 2.7485, 1.9435], [2.7485, 0.0, 5.8305], [0.0, 2.7485, 5.8305]]}, "structure_after_relaxing_A": {"symbols": ["O", "O", "O", "O", "O", "O", "O", "O", "O", "O", "O", "O", "Ga", "Ga", "Ga", "Ga", "La", "Bi", "La", "Bi"], "cell": [[5.497, 0.0, 0.0], [0.0, 5.497, 0.0], [0.0, 0.0, 7.791806]], "positions": [[1.163069, 1.584994, 7.469744], [3.906419, 1.161682, 0.267566], [1.590581, 4.335318, 7.524239], [4.333931, 3.912006, 0.322061], [0.373529, 0.149759, 1.947951], [2.302505, 2.785338, 1.947951], [1.163069, 1.584994, 4.217964], [3.906419, 1.161682, 3.628336], [1.590581, 4.335318, 4.163469], [4.333931, 3.912006, 3.573842], [5.123471, -0.149759, 5.843854], [3.194495, 2.711662, 5.843854], [-0.0, -0.0, 0.0], [2.7485, 2.7485, 0.0], [-0.0, -0.0, 3.895903], [2.7485, 2.7485, 3.895903], [2.793052, -0.176911, 1.947951], [-0.011001, 2.513268, 1.947951], [2.703948, 0.176911, 5.843854], [0.011001, 2.983732, 5.843854]]}}, {"material": "PbTiO₃", "is_an_ordered_model_of_an_alloy": false, "strains_along_the_cell_vectors_in_the_plane_percent": [-1.2, -1.2], "principal_strains_in_the_plane_percent": [-1.2, -1.2], "strain_along_the_growth_percent": 1.21, "mean_bonds_A": {"Ti–O": 1.964}, "mean_B_O_B_angles_degrees": {"in the plane": 170.1, "across the plane": 180.0}, "electronic_permittivity_r2scan": 7.59, "share_of_exact_exchange": 0.132, "orbitals_of_the_edges_r2scan": {"valence": {"O 2p": 0.724, "Pb 6s": 0.273}, "conduction": {"Ti 3d": 0.999}}, "gap_eV": {"r²SCAN": 1.76, "HSE06": 2.569, "dielectric-dependent hybrid": 2.393, "that hybrid with spin–orbit coupling": 2.363}, "structure_before_relaxing_A": {"symbols": ["O", "O", "O", "O", "O", "O", "O", "O", "O", "O", "O", "O", "Ti", "Ti", "Ti", "Ti", "Pb", "Pb", "Pb", "Pb"], "cell": [[5.497, 0.0, 0.0], [0.0, 5.497, 0.0], [0.0, 0.0, 7.926407]], "positions": [[1.236825, 1.511675, -0.198152], [3.985325, 1.236825, 0.198152], [1.511675, 4.260175, -0.198152], [4.260175, 3.985325, 0.198152], [0.274861, 0.0, 1.981602], [2.473639, 2.7485, 1.981602], [1.511675, 1.236825, 4.161356], [4.260175, 1.511675, 3.765051], [1.236825, 3.985325, 4.161356], [3.985325, 4.260175, 3.765051], [-0.274861, 0.0, 5.944805], [3.023361, 2.7485, 5.944805], [0.0, 0.0, 0.0], [2.7485, 2.7485, 0.0], [0.0, 0.0, 3.963204], [2.7485, 2.7485, 3.963204], [2.7485, 0.0, 1.981602], [0.0, 2.7485, 1.981602], [2.7485, 0.0, 5.944805], [0.0, 2.7485, 5.944805]]}, "structure_after_relaxing_A": {"symbols": ["O", "O", "O", "O", "O", "O", "O", "O", "O", "O", "O", "O", "Ti", "Ti", "Ti", "Ti", "Pb", "Pb", "Pb", "Pb"], "cell": [[5.497, 0.0, 0.0], [0.0, 5.497, 0.0], [0.0, -0.000386, 7.963857]], "positions": [[1.254731, 1.49338, 7.963302], [4.003231, 1.254734, 0.000555], [1.493769, 4.24188, 7.963302], [4.242269, 4.003234, 0.000555], [0.00082, -9.6e-05, 1.990964], [2.74768, 2.748404, 1.990964], [1.493769, 1.254542, 3.982484], [4.242269, 1.493573, 3.981373], [1.254731, 4.003042, 3.982484], [4.003231, 4.242073, 3.981373], [5.49618, -0.000289, 5.972893], [2.74932, 2.748211, 5.972893], [0.0, -0.0, -0.0], [2.7485, 2.7485, -0.0], [0.0, -0.000193, 3.981928], [2.7485, 2.748307, 3.981928], [2.748236, -9.6e-05, 1.990964], [0.000264, 2.748404, 1.990964], [2.748764, -0.000289, 5.972893], [-0.000264, 2.748211, 5.972893]]}}], "superlattice": {"thicknesses_A": {"La₀.₅Bi₀.₅GaO₃": 21.4, "PbTiO₃": 25.9}, "atoms_held": [1, 3, 6, 8, 11, 14, 17, 20, 23, 26, 29, 31, 34, 36, 39, 42, 45, 48, 51, 53, 56, 59, 63, 66, 70, 73, 76, 79, 82, 85, 89, 92, 95, 98, 102, 105, 108, 111, 115, 118], "structure_before_relaxing_A": {"symbols": ["O", "O", "O", "O", "O", "O", "O", "O", "O", "O", "O", "O", "O", "O", "O", "O", "O", "O", "O", "O", "O", "O", "O", "O", "O", "O", "O", "O", "O", "O", "O", "O", "O", "Ga", "Ga", "Ga", "Ga", "Ga", "Ga", "Ga", "Ga", "Ga", "Ga", "Ga", "La", "La", "La", "Bi", "Bi", "Bi", "La", "La", "Bi", "Bi", "Bi", "O", "O", "O", "O", "O", "O", "O", "O", "O", "O", "O", "O", "O", "O", "O", "O", "O", "O", "O", "O", "O", "O", "O", "O", "O", "O", "O", "O", "O", "O", "O", "O", "O", "O", "O", "O", "O", "O", "O", "Ti", "Ti", "Ti", "Ti", "Ti", "Ti", "Ti", "Ti", "Ti", "Ti", "Ti", "Ti", "Ti", "Pb", "Pb", "Pb", "Pb", "Pb", "Pb", "Pb", "Pb", "Pb", "Pb", "Pb", "Pb", "Pb"], "cell": [[5.497, 0.0, 0.0], [0.0, 5.497, 0.0], [0.0, -0.001254, 47.310002]], "positions": [[1.163069, 1.58374, 46.98794], [1.163069, 1.584994, 7.469744], [1.163069, 1.584994, 15.26155], [3.906419, 1.161682, 8.059372], [3.906419, 1.161682, 15.851178], [1.590581, 4.334064, 47.042435], [1.590581, 4.335318, 7.524239], [1.590581, 4.335318, 15.316045], [4.333931, 3.912006, 8.113867], [4.333931, 3.912006, 15.905673], [0.373529, 0.149759, 1.947951], [0.373529, 0.149759, 9.739757], [0.373529, 0.149759, 17.531563], [2.302505, 2.785338, 1.947951], [2.302505, 2.785338, 9.739757], [2.302505, 2.785338, 17.531563], [1.163069, 1.584994, 4.217964], [1.163069, 1.584994, 12.00977], [1.163069, 1.584994, 19.801576], [3.906419, 1.161682, 3.628336], [3.906419, 1.161682, 11.420142], [3.906419, 1.161682, 19.211948], [1.590581, 4.335318, 4.163469], [1.590581, 4.335318, 11.955275], [1.590581, 4.335318, 19.747081], [4.333931, 3.912006, 3.573842], [4.333931, 3.912006, 11.365648], [4.333931, 3.912006, 19.157454], [5.123471, 5.347241, 5.843854], [5.123471, 5.347241, 13.63566], [3.194495, 2.711662, 5.843854], [3.194495, 2.711662, 13.63566], [3.194495, 2.711662, 21.427466], [-0.0, -0.0, 0.0], [-0.0, -0.0, 7.791806], [-0.0, -0.0, 15.583612], [2.7485, 2.7485, 7.791806], [2.7485, 2.7485, 15.583612], [-0.0, -0.0, 3.895903], [-0.0, -0.0, 11.687709], [-0.0, -0.0, 19.479515], [2.7485, 2.7485, 3.895903], [2.7485, 2.7485, 11.687709], [2.7485, 2.7485, 19.479515], [2.793052, 5.320089, 1.947951], [2.793052, 5.320089, 9.739757], [2.793052, 5.320089, 17.531563], [5.485999, 2.513268, 1.947951], [5.485999, 2.513268, 9.739757], [5.485999, 2.513268, 17.531563], [2.703948, 0.176911, 5.843854], [2.703948, 0.176911, 13.63566], [0.011001, 2.983732, 5.843854], [0.011001, 2.983732, 13.63566], [0.011001, 2.983732, 21.427466], [1.254731, 1.493669, 23.417876], [1.254731, 1.493283, 31.381733], [1.254731, 1.492897, 39.34559], [4.003231, 1.254637, 23.418986], [4.003231, 1.254251, 31.382843], [4.003231, 1.253865, 39.3467], [4.003231, 1.254734, 0.000555], [1.493769, 4.242169, 23.417876], [1.493769, 4.241783, 31.381733], [1.493769, 4.241397, 39.34559], [4.242269, 4.003137, 23.418986], [4.242269, 4.002751, 31.382843], [4.242269, 4.002365, 39.3467], [4.242269, 4.003234, 0.000555], [0.00082, -0.000193, 25.409395], [0.00082, -0.000579, 33.373252], [0.00082, -0.000965, 41.337109], [2.74768, 2.748307, 25.409395], [2.74768, 2.747921, 33.373252], [2.74768, 2.747535, 41.337109], [1.493769, 1.254445, 27.400915], [1.493769, 1.254059, 35.364772], [1.493769, 1.253673, 43.328629], [4.242269, 1.493476, 27.399804], [4.242269, 1.49309, 35.363661], [4.242269, 1.492704, 43.327518], [1.254731, 4.002945, 27.400915], [1.254731, 4.002559, 35.364772], [1.254731, 4.002173, 43.328629], [4.003231, 4.241976, 27.399804], [4.003231, 4.24159, 35.363661], [4.003231, 4.241204, 43.327518], [5.49618, 0.0, 21.427467], [5.49618, -0.000386, 29.391324], [5.49618, -0.000772, 37.355181], [5.49618, -0.001158, 45.319038], [2.74932, 2.748114, 29.391324], [2.74932, 2.747728, 37.355181], [2.74932, 2.747342, 45.319038], [-0.0, -9.7e-05, 23.418431], [-0.0, -0.000483, 31.382288], [-0.0, -0.000869, 39.346145], [2.7485, 2.748403, 23.418431], [2.7485, 2.748017, 31.382288], [2.7485, 2.747631, 39.346145], [2.7485, 2.7485, 0.0], [-0.0, -0.00029, 27.400359], [-0.0, -0.000676, 35.364216], [-0.0, -0.001062, 43.328073], [2.7485, 2.74821, 27.400359], [2.7485, 2.747824, 35.364216], [2.7485, 2.747438, 43.328073], [2.748236, -0.000193, 25.409395], [2.748236, -0.000579, 33.373252], [2.748236, -0.000965, 41.337109], [0.000264, 2.748307, 25.409395], [0.000264, 2.747921, 33.373252], [0.000264, 2.747535, 41.337109], [2.748764, 0.0, 21.427467], [2.748764, -0.000386, 29.391324], [2.748764, -0.000772, 37.355181], [2.748764, -0.001158, 45.319038], [5.496736, 2.748114, 29.391324], [5.496736, 2.747728, 37.355181], [5.496736, 2.747342, 45.319038]]}, "structure_after_relaxing_A": {"symbols": ["O", "O", "O", "O", "O", "O", "O", "O", "O", "O", "O", "O", "O", "O", "O", "O", "O", "O", "O", "O", "O", "O", "O", "O", "O", "O", "O", "O", "O", "O", "O", "O", "O", "Ga", "Ga", "Ga", "Ga", "Ga", "Ga", "Ga", "Ga", "Ga", "Ga", "Ga", "La", "La", "La", "Bi", "Bi", "Bi", "La", "La", "Bi", "Bi", "Bi", "O", "O", "O", "O", "O", "O", "O", "O", "O", "O", "O", "O", "O", "O", "O", "O", "O", "O", "O", "O", "O", "O", "O", "O", "O", "O", "O", "O", "O", "O", "O", "O", "O", "O", "O", "O", "O", "O", "O", "Ti", "Ti", "Ti", "Ti", "Ti", "Ti", "Ti", "Ti", "Ti", "Ti", "Ti", "Ti", "Ti", "Pb", "Pb", "Pb", "Pb", "Pb", "Pb", "Pb", "Pb", "Pb", "Pb", "Pb", "Pb", "Pb"], "cell": [[5.497, 0.0, 0.0], [0.0, 5.497, 0.0], [0.0, -0.001254, 47.310002]], "positions": [[1.217344, 1.549128, 47.236603], [1.163069, 1.584994, 7.469744], [1.13403, 1.608064, 15.295494], [3.906419, 1.161682, 8.059372], [3.874672, 1.145075, 15.814556], [1.550206, 4.287356, 47.226381], [1.590581, 4.335318, 7.524239], [1.58233, 4.342408, 15.327142], [4.333931, 3.912006, 8.113867], [4.312786, 3.931141, 15.889399], [0.301637, 0.180277, 1.979168], [0.373529, 0.149759, 9.739757], [0.327352, 0.175042, 17.512377], [2.389021, 2.755588, 1.978535], [2.302505, 2.785338, 9.739757], [2.347959, 2.764099, 17.516335], [1.115294, 1.636251, 4.152362], [1.163069, 1.584994, 12.00977], [1.068299, 1.659499, 19.658847], [3.871234, 1.134521, 3.681833], [3.906419, 1.161682, 11.420142], [3.881779, 1.145482, 19.246231], [1.61484, 4.369606, 4.128672], [1.590581, 4.335318, 11.955275], [1.583112, 4.343266, 19.618689], [4.356203, 3.897451, 3.634759], [4.333931, 3.912006, 11.365648], [4.379411, 3.864059, 19.322679], [5.138062, 5.350625, 5.854751], [5.123471, 5.347241, 13.63566], [3.180292, 2.71381, 5.853447], [3.194495, 2.711662, 13.63566], [3.072243, 2.743895, 21.439693], [0.010017, -0.063956, -0.032476], [0.0, 0.0, 7.791806], [-0.023286, -0.006319, 15.567797], [2.7485, 2.7485, 7.791806], [2.771827, 2.75508, 15.573127], [-0.019026, -0.013737, 3.911993], [0.0, 0.0, 11.687709], [0.012259, 0.031567, 19.478628], [2.783329, 2.763802, 3.910224], [2.7485, 2.7485, 11.687709], [2.699594, 2.724856, 19.483589], [2.804239, 5.339451, 1.930854], [2.793052, 5.320089, 9.739757], [2.797135, 5.316988, 17.532293], [5.620084, 2.447383, 1.98564], [5.485999, 2.513268, 9.739757], [5.578668, 2.471974, 17.521308], [2.700783, 0.17876, 5.840951], [2.703948, 0.176911, 13.63566], [-0.010001, 2.992193, 5.840023], [0.011001, 2.983732, 13.63566], [-0.171558, 3.061739, 21.274459], [1.336031, 1.404609, 23.317992], [1.254731, 1.493283, 31.381733], [1.261229, 1.52636, 39.318055], [4.065402, 1.244484, 23.52379], [4.003231, 1.254251, 31.382843], [4.038475, 1.33397, 39.36948], [3.985352, 1.265014, 0.212863], [1.486503, 4.154226, 23.331886], [1.493769, 4.241783, 31.381733], [1.489958, 4.272088, 39.318861], [4.281597, 3.955908, 23.508001], [4.242269, 4.002751, 31.382843], [4.201617, 4.079856, 39.371652], [4.205244, 4.015791, 0.260784], [0.117846, -0.079871, 25.41257], [0.00082, -0.000579, 33.373252], [0.07556, 0.07815, 41.331564], [2.707217, 2.675962, 25.410277], [2.74768, 2.747921, 33.373252], [2.669108, 2.819007, 41.339432], [1.465022, 1.256073, 27.435904], [1.493769, 1.254059, 35.364772], [1.34429, 1.452333, 43.401577], [4.168492, 1.351931, 27.377521], [4.242269, 1.49309, 35.363661], [4.135842, 1.433004, 43.251326], [1.335095, 4.020773, 27.45214], [1.254731, 4.002559, 35.364772], [1.402595, 4.19477, 43.399797], [4.122441, 4.092544, 27.368409], [4.003231, 4.24159, 35.363661], [4.096501, 4.178306, 43.263543], [5.310135, -0.178333, 21.453495], [5.487744, -0.051125, 29.397226], [5.49618, -0.000772, 37.355181], [5.364088, 0.076207, 45.306926], [2.791425, 2.693772, 29.397796], [2.74932, 2.747728, 37.355181], [2.875136, 2.795814, 45.33692], [-0.02506, 0.109256, 23.444374], [0.0, -0.000483, 31.382288], [0.006615, -0.073991, 39.359358], [2.734982, 2.838175, 23.431489], [2.7485, 2.748017, 31.382288], [2.740796, 2.677425, 39.327906], [2.761924, 2.714473, -0.059082], [0.001581, 0.083629, 27.409952], [0.0, -0.000676, 35.364216], [-0.016239, -0.098381, 43.367089], [2.731188, 2.833422, 27.405981], [2.7485, 2.747824, 35.364216], [2.763655, 2.656716, 43.290417], [2.707672, 0.163103, 25.420941], [2.748236, -0.000579, 33.373252], [2.730559, -0.168921, 41.33458], [-0.046834, 2.910708, 25.395665], [0.000264, 2.747921, 33.373252], [0.014767, 2.566478, 41.337781], [2.684757, 0.123968, 21.389932], [2.736527, 0.108345, 29.394039], [2.748764, -0.000772, 37.355181], [2.723078, -0.147154, 45.309917], [5.464912, 2.856909, 29.391901], [5.496736, 2.747728, 37.355181], [5.530185, 2.581332, 45.323499]]}}, "run_times": ["r²SCAN relaxation of a strained layer in the DFT code, 4 runs (20 atoms): 49 to 71 s each on 16 vCPUs (AMD EPYC, Intel Xeon).", "r²SCAN bands and permittivity of a strained layer in the DFT code, 2 runs (20 atoms): 64 to 79 s each on 16 vCPUs (AMD EPYC).", "r²SCAN, HSE06, dielectric-dependent hybrid and spin–orbit levels of a strained layer in the DFT code, 2 runs (20 atoms): 101 to 143 s each on 16 vCPUs (AMD EPYC).", "r²SCAN relaxation of the superlattice (120 atoms): 341 s on 16 vCPUs (AMD EPYC)."]}